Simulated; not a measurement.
{"formula": "Zn2SnSb2", "space_group": "I4cm", "property": "Bader charges", "method": {"name": "r²SCAN+rVV10, with Bader's analysis of the density", "program": "our DFT code", "known_error": "In our tests on over 100 crystals, our DFT code's and VASP's mean charges of an element differed by 0.01 e in the median, and by about 0.3 e at most, in perchlorates, where our DFT code's match a calculation with all the electrons."}, "notes": ["A Bader charge is not an oxidation state: in a salt it's usually smaller, and in an alloy it also counts how the atoms share the space.", "Our own script averages the atoms' charges, and gives any maximum of the density on a bond between two like atoms of a non-metal or metalloid to those atoms.", "Electrons between the atoms, as in an electride, count as an atom's unless the density has a maximum there.", "The values leave out spin–orbit coupling."], "values": {"mean_charges_e": {"Zn": 0.29, "Sn": 0.37, "Sb": -0.48}, "mean_basin_volumes_Å3": {"Zn": 16.6, "Sn": 28.4, "Sb": 31.8}}, "structure": {"cell": {"a": 8.463, "c": 6.991}, "sites": [["Zn", "8c", 0.1145, 0.6145, 0], ["Sn", "4a", 0, 0, 0.0719], ["Sb", "8c", 0.1768, 0.6768, 0.6431]], "relaxed_in": "r²SCAN+rVV10", "starting_structure": "a calculated one from the Alexandria database"}, "ground_state": {"method": "r²SCAN+rVV10", "program": "our DFT code", "energy_above_hull_meV_per_atom": 112, "magnetic_order": "none"}, "run_times": {"this_property": ["Our DFT code, r²SCAN+rVV10 single point with Bader charges (10 atoms, 7×7×7 k-mesh): 79 s on 4 vCPUs (Intel Xeon)."]}}